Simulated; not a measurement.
{"formula": "Rb3BiSe3", "space_group": "P2_13", "property": "refractive index and optical absorption", "method": {"name": "r²SCAN+rVV10 by independent particles, moved to HSE06's gap, without excitons, local fields, phonons or spin–orbit coupling", "program": "dft", "known_error": "In our tests on 54 crystals with direct gaps over 1.2 eV, it missed the refractive index measured below the gap by 3% on average, while Abbe numbers were about a quarter too high, and absorption near the edge was often only half the measured."}, "notes": ["If p, d or f levels of Bi form a band edge, spin–orbit coupling mixes them, which can brighten a weak or forbidden transition, though not one that parity forbids.", "The onsets share the error of HSE06's gap. In our tests on 56 compounds of Tl, Pb or Bi, HSE06 without spin–orbit coupling missed the measured gap by 0.5 eV on average, and was usually too wide.", "Coordinates of k are in the reciprocal axes of the conventional cell.", "The remaining notes are on the crystal's structure and ground state.", "Without spin–orbit coupling, the gap in r²SCAN+rVV10 of a compound of Pb, Bi or Po can be far wider than the real one, as it is in PbTe and Bi₂Te₃.", "With spin–orbit coupling a gap in r²SCAN+rVV10 is usually too narrow, so it needn't be nearer the real one than the gap without."], "caution": "Some of these results are doubtful; see the notes after them.", "structure": {"cell": {"a": 10.08}, "sites": [["Rb", "4a", 0.07, 0.07, 0.07], ["Rb", "4a", 0.3141, 0.3141, 0.3141], ["Rb", "4a", 0.8239, 0.8239, 0.8239], ["Bi", "4a", 0.5343, 0.5343, 0.5343], ["Se", "12b", 0.0015, 0.2177, 0.3893]], "relaxed_in": "r²SCAN+rVV10", "starting_structure": "a calculated one from the Materials Project"}, "values": {"refractive_index_at_long_wavelengths": 2.17, "electronic_permittivity": 4.69, "refractive_index_at_589_nm": 2.35, "abbe_number": 6.6, "onset_of_direct_absorption_at_1_per_μm_eV": 2.89, "onset_above_band_gap_eV": 0.0, "onset_of_direct_absorption_at_10_per_μm_eV": 3.0, "direct_absorption_at_589_nm_per_μm": 0, "efficiency_of_an_ideal_solar_cell_0.5_μm_thick_by_direct_absorption_percent": 5.8}, "ground_state": {"method": "r²SCAN+rVV10", "program": "dft", "energy_above_hull_meV_per_atom": 0, "magnetic_order": "none"}, "notes_on_the_results": {"notes": ["Every transition is moved up by 0.49 eV, which makes the least direct gap 2.89 eV, as in HSE06. That is also its band gap.", "The transition across r²SCAN+rVV10's least direct gap, at a point near k = (0.35, 0, 0), is forbidden or nearly so: its Kane energy 2|p|²/m is under 0.01 eV. The first transition at that point whose mean Kane energy is 1 eV or more lies 0.33 eV higher.", "Up to 10 eV, the mean ε₂, smoothed by 0.1 eV, has peaks of 4.4 at 3.2 eV, 5.0 at 3.9 eV, 3.7 at 4.7 eV and 7.4 at 6.3 eV.", "Sunlight (AM1.5G) offers 2.5 mA/cm² above the band gap of 2.89 eV, of which a film 500 nm thick on a mirror, with no reflection at its front, absorbs 2.5. With only the radiative loss of a perfect absorber with that gap, a film's efficiency would be 5.8%.", "Spin–orbit coupling, which is left out, narrows the least direct gap by 0.35 eV, and may move the onsets by as much. The Abbe number would be lower, with the edge so near to blue light. A solar cell's efficiency could be far from this one.", "The remaining notes are on the crystal's structure and ground state.", "The ground state's band edges weren't searched for again with spin–orbit coupling, so its gap with that may be too wide."]}, "run_times": {"this_property": ["HSE06 single point with band energies (28 atoms, 2×2×2 k-mesh, bands at 3 k-points): 43 s on 32 vCPUs (AMD EPYC).", "r²SCAN+rVV10 single point with independent-particle optics (28 atoms, 3×3×3 k-mesh, 353 bands, k·p interpolation between the k-points): 2.3 min on 4 vCPUs (AMD EPYC).", "r²SCAN+rVV10 single point with independent-particle optics (28 atoms, 3×3×3 k-mesh, 1 k-point for the optics, 58 empty bands): 37 s on 16 vCPUs (AMD EPYC).", "Together these used 42 vCPU-minutes."]}}